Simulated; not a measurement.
{"formula": "CaB6", "space_group": "Pm-3m", "property": "the elastic constants, and the bulk, shear and Young's moduli, in a hybrid", "method": {"name": "small strains in a hybrid, starting from the crystal as relaxed in HSEsol", "program": "dft", "run_in": "HSEsol", "as_run": ["The DFT code strained the relaxed crystal in HSEsol. Its stresses are corrected for a coarse k-mesh by runs of r²SCAN. r²SCAN has next to no gap there, so that correction is rough."], "in_general": "The crystal is strained slightly along each independent direction, in the hybrid that relaxed it and its own magnetic order. Each cell's atoms are relaxed on a coarse k-mesh, and r²SCAN's change of stress on a fine one corrects for that, except in a magnetic or correlated insulator, or where a strain nearly closes r²SCAN's gap. The moduli are Hill's means at 0 K. The DFT code relaxes the crystal and each strained cell's atoms, and gives the stresses. Our own scripts combine them and fit the constants.", "caveats": ["Those differ slightly, which adds to the error of any difference between the runs, and can by itself fail a check."]}, "caution": "Some of these results are doubtful; see the notes after them.", "structure": {"cell": {"a": 4.12}, "sites": [["Ca", "1a", 0, 0, 0], ["B", "6f", 0.2024, 0.5, 0.5]], "relaxed_in": "HSEsol", "starting_structure": "a measured one from the Crystallography Open Database"}, "values": {"bulk_modulus_in_GPa": 158, "shear_modulus_in_GPa": 91, "Young's_modulus_in_GPa": 230}, "notes_on_the_results": {"notes": ["The DFT code strained the relaxed crystal in HSEsol. Its stresses are corrected for a coarse k-mesh by runs of r²SCAN. r²SCAN has next to no gap there, so that correction is rough.", "Elastic constants in GPa (atoms relaxed under strains of about 2%): C₁₁ = 466, C₁₂ = 4.6, C₄₄ = 43.3.", "A polycrystal, by Hill's mean: bulk modulus 158 GPa, shear modulus 91.2 GPa, Young's modulus 230 GPa, Poisson's ratio 0.26. The crystal is so anisotropic that the mean is only a rough guide, since Reuss's and Voigt's bounds put the shear modulus between 64.2 and 118 GPa.", "With 500 k-points on the coarse mesh in place of 256, the bulk and shear moduli are 158 and 91.2 GPa, and single strains' stiffnesses move by up to 1%.", "Held at the hybrid's lattice and not its own, and with its atoms relaxed, r²SCAN gives a bulk modulus of 162 GPa and a shear modulus of 94.0 GPa."], "on_the_method": {"caveats": ["With 500 k-points on the coarse mesh in place of 256, the bulk and shear moduli are 158 and 91.2 GPa, and single strains' stiffnesses move by up to 1%."]}}, "run_times": {"this_calculation": ["r²SCAN relaxation in a fixed cell for the elastic constants, 3 runs (7 atoms, 17×17×17 k-mesh): from 9 s (3 steps) to 34 s (5 steps) on 16 vCPUs (AMD EPYC), summing to 62 s.", "HSEsol relaxation in a fixed cell for the elastic constants, 2 runs (7 atoms, 256 k-points, 3 steps): 24 to 31 s each on 16 vCPUs (AMD EPYC).", "r²SCAN single point for the elastic constants, 4 runs (7 atoms): from 5 s (256 k-points) to 6 s (500 k-points) on 4 vCPUs (Intel Xeon), summing to 22 s.", "r²SCAN single point for the elastic constants, 2 runs (7 atoms, 17×17×17 k-mesh): 4 s each on 16 vCPUs (AMD EPYC).", "HSEsol single point for the elastic constants, 2 runs (7 atoms, 500 k-points): 19 to 30 s each on 16 vCPUs (AMD EPYC).", "Together these used 48 vCPU-minutes."]}}